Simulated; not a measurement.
{"material": "amorphous Si₈₆Ti₁₄ oxide", "nominal_atomic_percent": {"O": 66.67, "Si": 28.67, "Ti": 4.67}, "how_its_cells_were_made": "The learned potential PET-MAD-S 1.6 cooled 6 melts of about 100 atoms (starting temperature 4100 to 4500 K) at 90 to 99 K/ps, with its pressure corrected to DFT's, to 45% of their starting temperature, and then to 300 K in a few ps. VASP, in r²SCAN+rVV10 without spin, then relaxed each glass's atoms and volume at 0 K. Springs kept the hot anions from pairing. So fast a quench leaves more disorder than a real glass has, and the composition may really crystallise or unmix.", "cell": "Number 1 of 6. One cell's values scatter about the glass's.", "atoms_in_the_cell": {"O": 68, "Si": 29, "Ti": 5}, "structure": {"method": "A learned potential's quench, last relaxed in r²SCAN+rVV10 by our DFT code.", "cubic_cell_side_angstrom": 11.556, "positions_angstrom": {"O": [[7.45, 6.55, 4.6], [9.87, 9.08, 7.88], [3.4, 3.14, 11.13], [7.68, 9.01, 1.7], [3.36, 6.44, 6.94], [8.11, 2.2, 3.72], [10.31, 9.41, 2.25], [9.37, 8.18, 0.05], [7.02, 3.75, 8.1], [6.43, 1.21, 8.06], [0.09, 4.34, 5.32], [1.76, 1.08, 9.96], [8.79, 11.44, 8.43], [11.3, 0.7, 11.37], [1.24, 6.86, 8.44], [5.19, 7.96, 5.9], [4.98, 4.48, 4.35], [7.33, 1.09, 1.51], [7.83, 6.87, 7.2], [5.03, 7.84, 8.67], [10.56, 8.73, 4.73], [2.35, 1.6, 1.75], [10.05, 1.32, 2.03], [9.39, 6.57, 9.65], [0.68, 4.29, 8.62], [5.79, 8.07, 11.41], [8.62, 2.05, 6.92], [10.47, 1.72, 4.65], [10.59, 11.27, 6.52], [6.5, 0.18, 3.81], [5.7, 2.57, 2.75], [3.57, 3.92, 2.25], [1.37, 3.21, 3.6], [5.34, 10.15, 9.9], [2.89, 8.72, 7.25], [2.89, 3.9, 6.06], [11.06, 1.92, 8.93], [10.95, 3.72, 10.81], [9.95, 6.55, 5.81], [6.34, 0.86, 10.77], [5.94, 5.04, 1.79], [9.03, 10.85, 4.02], [7.41, 8.59, 9.41], [9.62, 4.01, 8.41], [8.9, 1.67, 11.15], [0.94, 7.37, 5.87], [5.63, 10.38, 0.97], [11.43, 6.45, 3.62], [8.41, 4.52, 6.05], [4.66, 3.11, 8.9], [5.5, 8.12, 2.62], [3.56, 2.23, 4.25], [10.15, 5.8, 0.58], [0.64, 4.54, 1.56], [5.26, 2.75, 6.33], [5.28, 5.02, 10.73], [3.91, 0.29, 11.37], [7.53, 11.3, 6.18], [7.64, 5.98, 0.01], [7.11, 9.29, 4.6], [0.91, 5.82, 10.8], [11.34, 10.93, 9.05], [7.0, 3.35, 0.07], [3.04, 5.15, 9.43], [1.05, 1.34, 5.93], [0.05, 11.01, 4.13], [10.02, 3.78, 3.07], [9.2, 10.81, 0.43]], "Si": [[11.47, 4.96, 0.2], [7.55, 10.83, 4.65], [10.4, 9.99, 3.76], [4.11, 4.12, 10.04], [10.16, 10.67, 7.96], [8.39, 6.12, 5.86], [6.87, 1.51, 2.98], [0.2, 0.74, 9.8], [1.98, 7.35, 7.08], [5.1, 4.07, 2.76], [5.8, 2.7, 7.86], [5.85, 8.61, 9.85], [9.85, 0.74, 0.53], [1.49, 5.54, 9.32], [11.34, 0.53, 5.34], [5.35, 11.19, 11.15], [10.93, 3.5, 9.2], [9.1, 6.62, 11.25], [4.21, 3.36, 5.29], [7.35, 1.79, 0.05], [8.46, 3.6, 7.37], [9.15, 9.36, 1.12], [11.14, 7.26, 5.0], [6.11, 8.85, 1.29], [4.28, 7.79, 7.21], [7.84, 0.72, 7.42], [6.48, 4.88, 0.25], [2.73, 2.67, 2.87], [9.68, 2.22, 3.34]], "Ti": [[8.71, 7.79, 8.48], [0.01, 4.65, 3.34], [6.17, 7.83, 4.36], [1.32, 3.13, 5.52], [2.68, 1.54, 11.47]]}}, "density": {"method": "The volume that VASP's r²SCAN+rVV10 gave after the learned potential's quench.", "known_error": "It was 4% from the measured density (root mean square) in 45 oxide glasses and dense films.", "g_per_cm3": 2.3}, "thermal_conductivity": {"method": "Calculated by the harmonic theory of Allen and Feldman, in r²SCAN+rVV10 without spin, by our plane-wave PAW DFT code. That relaxed the cell's atoms again at its volume, to 0.003 eV/Å, and found its force constants by perturbation theory, at 500 eV and Γ. They were interpolated to 4×4×4 wavevectors, with the long-ranged forces of the Born charges. A mode's diffusivity sums its couplings to the others by the heat flux, and we gave that sum's delta function a Gaussian's standard deviation of 1.4 meV, which is four spacings of the lower half of the modes. The modes have Bose–Einstein statistics, and the structure is frozen at every temperature. Anharmonicity, the long free paths of sound waves, any electrons' heat and a film's interfaces are left out.", "known_error": "It usually reads low, and it failed its check on films. For about 55 bulk oxide glasses at room temperature, it gave a median 0.8 of the measured value, and 0.65 to 1.1 for eight in ten. About a quarter of those were measured as diffusivities, which we multiplied by our own heat capacities. For 19 oxide and nitride films the median was 0.8 too, but that range was 0.5 to 1.6, and it predicted the changes between one laboratory's films no better than assuming none. In–Zn and In–Ga–Zn oxides read 0.45 to 0.75, and no oxide of Hf or Zr could be checked. Other temperatures are nearly unchecked, and the cold values can be much lower still, as Si₃N₄'s was at 100 K.", "at_300_k_w_per_m_k": 0.845, "along_x_y_and_z_at_300_k_w_per_m_k": [0.866, 0.784, 0.886], "by_temperature_w_per_m_k": {"100 K": 0.445, "150 K": 0.603, "200 K": 0.71, "250 K": 0.787, "300 K": 0.845, "400 K": 0.927, "500 K": 0.979, "600 K": 1.01}}, "dielectric_response": {"method": "Perturbation theory in r²SCAN+rVV10 by our DFT code, on a shifted 2×2×2 mesh, with the ions' part from the harmonic modes at Γ. One soft mode can dominate that part in a cell.", "known_error": "These weren't themselves checked against measurements. In 356 oxide cells both constants were a median 2% above those of a method in VASP, whose static constant erred by about 25% against measured oxides. That one was 1.6 to 1.8 times too high for five of nine films with much La or Zr, and only 0.4 to 0.6 of the four highest measured constants, those of Nb₂O₅, SrTa₂O₆, LaLuO₃ and a bismuth borate.", "electronic_dielectric_constant": 2.34, "static_dielectric_constant": 4.45, "mean_born_charges_e": {"O": -1.68, "Si": 3.31, "Ti": 3.66}}, "run_times": ["r²SCAN+rVV10 relaxation, perturbation theory with a field and Allen–Feldman sums in our DFT code (102 atoms): 974 s on 16 vCPUs (AMD EPYC)."]}